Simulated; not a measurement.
{"formula": "SrCaNiSi", "space_group": "R3m", "property": "optical response and colour of a metal", "method": {"name": "r²SCAN+rVV10", "program": "dft", "known_error": "In our tests on 21 metals, its reflectance near 633 nm missed the measured one by 4 percentage points in the median, but by 19 to 28 in copper, TiN and AuAl₂, and in an earlier test by 38 in VN."}, "notes": ["The spectrum is that of independent particles, without local fields or spin–orbit coupling. The free electrons' damping isn't calculated, but taken as 0.1 eV. The transitions between bands are smeared by 0.1 eV, and their lifetimes, which would smooth peaks and dips, are left out.", "A reflectance is a flat surface's at normal incidence, and the colour is that of its mirror reflection in daylight. They and ε are means over polarisations. The film is free-standing and has that mean ε, and the sunlight is AM1.5G. The sphere is far smaller than the wavelength, and a value for a range is a mean over photon energy. The dip is the lowest clear local minimum from 390 to 750 nm, and its place is only rough.", "Local fields would change ε most for light polarised perpendicular to its layers.", "The lowest plasmon is taken as the first energy at which ε₁ rises through zero with an ε₂ under 2, or under 5 if that zero is sharp. The strongest peak of energy loss can lie far higher. Over 8 eV ε₁ often grazes zero, so the plasmon can be many eV wide, and another zero could have counted. Its energy hasn't been tested against measurement."], "structure": {"cell": {"a": 4.049, "c": 23.61}, "sites": [["Sr", "3a", 0, 0, 0], ["Ca", "3a", 0, 0, 0.1703], ["Ni", "3a", 0, 0, 0.757], ["Si", "3a", 0, 0, 0.4236]], "relaxed_in": "r²SCAN+rVV10", "starting_structure": "a calculated one from the Alexandria database"}, "values": {"unscreened_plasma_energy_of_free_electrons_eV": 3.47, "least_unscreened_plasma_energy_over_polarisations_eV": 1.52, "polarisation_of_plasmon_and_onset": "across c", "lowest_plasmon_eV": 11.14, "interband_onset_eV": null, "reflectance_percent": {"450 nm": 49, "550 nm": 45, "633 nm": 57, "650 nm": 57}, "permittivity_at_633_nm": {"ε1": -5.2, "ε2": 7.7}, "dip_in_reflectance": {"wavelength_nm": 550, "reflectance_percent": 45}, "interband_ε2": {"0.5 eV": 66, "0.75 eV": 29, "1 eV": 23, "1.25 eV": 10, "1.5 eV": 12, "2 eV": 6.9, "3 eV": 3.8, "5 eV": 4.5}, "plasmonic_quality_−ε1/ε2_at_633_nm": 0.68, "colour_CIELAB": {"L*": 76, "a*": 5, "b*": 1, "C*": 5}, "sunlight_absorbed_by_an_opaque_piece_percent": 40, "daylight_through_a_10_nm_film_percent": 51, "width_of_hyperbolic_range_eV": 0.2, "absorption_of_a_small_sphere_in_water_um2_per_um3": {"400 to 700 nm": 44, "700 to 1350 nm": 7.6}, "mean_interband_ε2_from_800_to_2500_nm": 25}, "ground_state": {"method": "r²SCAN+rVV10", "program": "dft", "energy_above_hull_meV_per_atom": 71, "magnetic_order": "none"}, "notes_on_the_results": {"notes": ["The free electrons' plasma energy is 3.47 eV (4.1 across c and 1.5 along c). The plasmon is given for light polarised across c, where the crystal conducts best. That polarisation's ε₁ first rises through zero at 4.38 eV, but with an ε₂ of 2.9 that is too damped to count as a plasmon. With such a loss a zero counts only if its width is under a fifth of its energy, and this one's width is more than that energy. The lowest zero that is sharp, or has little loss, is the plasmon at 11.14 eV. By axis, the lowest plasmons are: none under 8 eV (a zero at 4.38 eV is too damped) across c and 6.69 eV (a zero at 0.20 eV is too damped) along c.", "Up to 8 eV, the mean ε₂ of the transitions between bands has a local peak of 4.6 at 4.9 eV. For light polarised across c, the ε₂ of the transitions between bands is already over 1 at 0.3 eV, the lowest energy that is looked at, so no onset is given. A clear window, in which it stays under 1 just above the plasmon, is looked for only where the plasmon lies under 5 eV.", "At 633 nm, by axis, ε is −6.7 + 7.3i across c and −2.3 + 8.3i along c. Depending on the polarisation, it reflects 62% across c and 46% along c, a contrast of 16 points.", "Between 0.5 and 5 eV, a small sphere of it in water absorbs with its most prominent peak at 3.32 eV, where its cross-section for each volume is 71 μm² per μm³ and ε is −1.7 + 3.4i for the polarisation that absorbs most. The sphere's plasmon needs ε₁ near −3.5 and a small ε₂.", "From 1.18 eV to 1.38 eV the crystal is hyperbolic: ε₁ is negative for one polarisation and positive for another, and in both larger in size than ε₂. The loss matters least at 1.28 eV, where ε is −21 + 12i across c and 11 + 7.2i along c. Its lower end is set by the positive ε₁, and just beyond it ε is 5.9 + 6.1i along c. Its upper end is set by the positive ε₁, and just beyond it ε is 16 + 17i along c."]}, "run_times": {"this_property": ["r²SCAN+rVV10 single point with independent-particle optics (4 atoms, 578 k-points, 289-point k-mesh for the optics, 69 bands, k·p interpolation between the k-points): 39 s on 4 vCPUs (AMD EPYC)."]}}